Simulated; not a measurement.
{"material": "amorphous Al₀.₇Y₀.₃O₁.₅ on 4H-SiC", "family": "amorphous insulators on GaN and silicon carbide", "design": {"channel": "4H-SiC", "host": "Al", "guest": "Y", "share": 0.3, "nitrogen": 0}, "what": "one periodic stack of amorphous Al₀.₇Y₀.₃O₁.₅ and 4H-SiC(0001), with two interfaces", "formula": "Al31Y13C120H24O78Si120", "method": "Quenched from the melt with the learned potential PET-MAD, and partly relaxed in r²SCAN with the channel's inner planes held. The barriers use this stack's line-up, HSE06 edges for the channel, and dielectric-dependent PBE0 edges for the vibrating glass. The channel is two mirrored halves, whose backs are capped with hydrogen and face each other across a gap.", "check_against_measurements": {"summary": "Barriers for holes were compared with 18 photoemission values from three groups, mostly of simple oxides on GaN. A change of insulator within one group's values was 0.63 eV off, against 1.03 eV for predicting no change, but among the metal oxides alone it was hardly better than predicting no change. Barriers for electrons failed the same check (1.6 eV off, no better than no change), and oxynitrides, the interface's own dipole and the other properties are unchecked.", "properties": {"barrier for holes": {"bar": "missed, with an error in a change of 0.63 eV, where 0.5 was allowed and predicting no change gives 1.03", "least_change_taken_as_resolved": "0.65 eV"}}, "failed": {"barrier for electrons": "an error in a change of 1.63 eV, against a bar of 0.50 and 1.60 for predicting no change"}}, "known_limit": "Against 12 measured cases on GaN and SiC, ten of this method's conduction edges were within about 0.8 eV, as often high as low. MgO's was about 3 eV too low, and that of an oxide of Al and Ti 1.5 eV too high. So a change in the barrier for electrons between insulators was no better than predicting none.", "caveats": ["By our own rule, a cell is partly crystallised if its cations' strongest Bragg peak is over half a perfect crystal's. Glassy ones have 0.15 to 0.4 of it, and some lie between.", "The hybrid's gaps of these glasses can miss those of real films by about 2 eV either way. Silica's is 9.9 eV against a measured 8.9 (Afanas'ev and Stesmans, 2000), and MgO's barriers on GaN are 2.3 eV for holes and 0.1 for electrons, against a measured 1.2 and 2.8 (Supardan and colleagues, 2019)."], "against_photoemission": "This very pair wasn't compared. In the check's Al₂O₃ on 4H-SiC, the insulator's conduction edge over the channel's valence edge is 0.82 eV below one group's measured value, and the barrier for holes is 0.71 eV above one group's measured value. This design may miss by another amount.", "quench_ps": 13.8, "partly_crystallised": false, "strongest_bragg_peak_of_the_cations": 0.184, "barriers_ev": {"electrons": 1.034, "holes": 2.408}, "r2scan_gap_at_one_k_point_ev": 2.8, "largest_force_left_ev_angstrom": 0.066, "structure_from_learned_potential": {"lattice_angstrom": [[9.228, 5.328, 0.0], [-9.228, 5.328, 0.0], [0.0, 0.0, 44.772]], "sites_fractional": [["Si", 0.9975, 0.4988, 0.6106], ["Si", 0.1672, 0.8298, 0.61], ["Si", 0.0008, 0.0048, 0.6116], ["Si", 0.1663, 0.3356, 0.6126], ["Si", 0.3301, 0.6654, 0.6113], ["Si", 0.3317, 0.1685, 0.6152], ["Si", 0.5029, 0.5049, 0.6139], ["Si", 0.6656, 0.8362, 0.6116], ["Si", 0.4986, 0.9989, 0.614], ["Si", 0.662, 0.333, 0.6128], ["Si", 0.8311, 0.6686, 0.6107], ["Si", 0.8326, 0.1751, 0.6128], ["C", 0.1648, 0.6645, 0.5967], ["C", 0.3329, 0.0013, 0.5995], ["C", 0.167, 0.1683, 0.5987], ["C", 0.335, 0.5014, 0.5988], ["C", 0.498, 0.8333, 0.5984], ["C", 0.4967, 0.3351, 0.5992], ["C", 0.6667, 0.6698, 0.5978], ["C", 0.8334, 0.0051, 0.5992], ["C", 0.6636, 0.1665, 0.5985], ["C", 0.8309, 0.5012, 0.5984], ["C", 0.0004, 0.8357, 0.5982], ["C", 0.9996, 0.3347, 0.5975], ["Si", 0.1666, 0.6661, 0.555], ["Si", 0.3339, 0.0011, 0.5565], ["Si", 0.1672, 0.1671, 0.5563], ["Si", 0.3339, 0.5, 0.5562], ["Si", 0.4996, 0.8336, 0.556], ["Si", 0.4988, 0.3334, 0.5567], ["Si", 0.6662, 0.6667, 0.5557], ["Si", 0.8334, 0.0014, 0.5562], ["Si", 0.6658, 0.1663, 0.5563], ["Si", 0.8324, 0.4999, 0.5558], ["Si", 0.0001, 0.834, 0.5555], ["Si", 0.9998, 0.3332, 0.5557], ["C", 0.1667, 0.5, 0.5419], ["C", 0.3333, 0.8333, 0.5419], ["C", 0.1667, 1.0, 0.5419], ["C", 0.3333, 0.3333, 0.5419], ["C", 0.5, 0.6667, 0.5419], ["C", 0.5, 0.1667, 0.5419], ["C", 0.6667, 0.5, 0.5419], ["C", 0.8333, 0.8333, 0.5419], ["C", 0.6667, 1.0, 0.5419], ["C", 0.8333, 0.3333, 0.5419], ["C", 0.0, 0.6667, 0.5419], ["C", 0.0, 0.1667, 0.5419], ["Si", 0.1667, 0.5, 0.4996], ["Si", 0.3333, 0.8333, 0.4996], ["Si", 0.1667, 1.0, 0.4996], ["Si", 0.3333, 0.3333, 0.4996], ["Si", 0.5, 0.6667, 0.4996], ["Si", 0.5, 0.1667, 0.4996], ["Si", 0.6667, 0.5, 0.4996], ["Si", 0.8333, 0.8333, 0.4996], ["Si", 0.6667, 1.0, 0.4996], ["Si", 0.8333, 0.3333, 0.4996], ["Si", 0.0, 0.6667, 0.4996], ["Si", 0.0, 0.1667, 0.4996], ["C", 0.1667, 0.6667, 0.4855], ["C", 0.3333, 0.0, 0.4855], ["C", 0.1667, 0.1667, 0.4855], ["C", 0.3333, 0.5, 0.4855], ["C", 0.5, 0.8333, 0.4855], ["C", 0.5, 0.3333, 0.4855], ["C", 0.6667, 0.6667, 0.4855], ["C", 0.8333, 0.0, 0.4855], ["C", 0.6667, 0.1667, 0.4855], ["C", 0.8333, 0.5, 0.4855], ["C", 0.0, 0.8333, 0.4855], ["C", 0.0, 0.3333, 0.4855], ["Si", 0.1667, 0.6667, 0.4434], ["Si", 0.3333, 0.0, 0.4434], ["Si", 0.1667, 0.1667, 0.4434], ["Si", 0.3333, 0.5, 0.4434], ["Si", 0.5, 0.8333, 0.4434], ["Si", 0.5, 0.3333, 0.4434], ["Si", 0.6667, 0.6667, 0.4434], ["Si", 0.8333, 0.0, 0.4434], ["Si", 0.6667, 0.1667, 0.4434], ["Si", 0.8333, 0.5, 0.4434], ["Si", 0.0, 0.8333, 0.4434], ["Si", 0.0, 0.3333, 0.4434], ["C", 1.0, 0.5, 0.4294], ["C", 0.1667, 0.8333, 0.4294], ["C", 0.0, 0.0, 0.4294], ["C", 0.1667, 0.3333, 0.4294], ["C", 0.3333, 0.6667, 0.4294], ["C", 0.3333, 0.1667, 0.4294], ["C", 0.5, 0.5, 0.4294], ["C", 0.6667, 0.8333, 0.4294], ["C", 0.5, 1.0, 0.4294], ["C", 0.6667, 0.3333, 0.4294], ["C", 0.8333, 0.6667, 0.4294], ["C", 0.8333, 0.1667, 0.4294], ["Si", 1.0, 0.5, 0.3871], ["Si", 0.1667, 0.8333, 0.3871], ["Si", 0.0, 0.0, 0.3871], ["Si", 0.1667, 0.3333, 0.3871], ["Si", 0.3333, 0.6667, 0.3871], ["Si", 0.3333, 0.1667, 0.3871], ["Si", 0.5, 0.5, 0.3871], ["Si", 0.6667, 0.8333, 0.3871], ["Si", 0.5, 1.0, 0.3871], ["Si", 0.6667, 0.3333, 0.3871], ["Si", 0.8333, 0.6667, 0.3871], ["Si", 0.8333, 0.1667, 0.3871], ["C", 0.1667, 0.6667, 0.373], ["C", 0.3333, 0.0, 0.373], ["C", 0.1667, 0.1667, 0.373], ["C", 0.3333, 0.5, 0.373], ["C", 0.5, 0.8333, 0.373], ["C", 0.5, 0.3333, 0.373], ["C", 0.6667, 0.6667, 0.373], ["C", 0.8333, 0.0, 0.373], ["C", 0.6667, 0.1667, 0.373], ["C", 0.8333, 0.5, 0.373], ["C", 0.0, 0.8333, 0.373], ["C", 0.0, 0.3333, 0.373], ["H", 0.1667, 0.6667, 0.3491], ["H", 0.3333, 0.0, 0.3491], ["H", 0.1667, 0.1667, 0.3491], ["H", 0.3333, 0.5, 0.3491], ["H", 0.5, 0.8333, 0.3491], ["H", 0.5, 0.3333, 0.3491], ["H", 0.6667, 0.6667, 0.3491], ["H", 0.8333, 0.0, 0.3491], ["H", 0.6667, 0.1667, 0.3491], ["H", 0.8333, 0.5, 0.3491], ["H", 0.0, 0.8333, 0.3491], ["H", 0.0, 0.3333, 0.3491], ["Si", 0.0013, 0.504, 0.0003], ["Si", 0.1669, 0.8408, 0.0021], ["Si", 0.0027, 0.0055, 0.9998], ["Si", 0.1736, 0.3435, 0.9981], ["Si", 0.3339, 0.6726, 0.0002], ["Si", 0.336, 0.1709, 0.0011], ["Si", 0.5027, 0.5011, 0.0003], ["Si", 0.6682, 0.8341, 0.0012], ["Si", 0.5086, 0.0026, 0.0003], ["Si", 0.6663, 0.3346, 0.0003], ["Si", 0.8332, 0.6688, 0.0005], ["Si", 0.8384, 0.1783, 0.9973], ["C", 0.1669, 0.672, 0.0145], ["C", 0.3387, 0.0041, 0.0136], ["C", 0.169, 0.1732, 0.0134], ["C", 0.3374, 0.5063, 0.0134], ["C", 0.502, 0.8351, 0.0145], ["C", 0.5013, 0.3355, 0.015], ["C", 0.6671, 0.6678, 0.0147], ["C", 0.8352, 0.0067, 0.0125], ["C", 0.6706, 0.1707, 0.0139], ["C", 0.834, 0.5018, 0.0139], ["C", 0.9995, 0.8375, 0.0147], ["C", 0.0055, 0.339, 0.013], ["Si", 0.1664, 0.6673, 0.0565], ["Si", 0.3347, 0.0009, 0.0564], ["Si", 0.1668, 0.1683, 0.056], ["Si", 0.3339, 0.5009, 0.056], ["Si", 0.5002, 0.8334, 0.0565], ["Si", 0.5003, 0.3337, 0.0567], ["Si", 0.6664, 0.6665, 0.0566], ["Si", 0.8339, 0.0019, 0.0556], ["Si", 0.6677, 0.1674, 0.0561], ["Si", 0.8334, 0.5001, 0.0562], ["Si", 0.9995, 0.8338, 0.0566], ["Si", 0.001, 0.3339, 0.0557], ["C", 0.1667, 0.5, 0.0702], ["C", 0.3333, 0.8333, 0.0702], ["C", 0.1667, 1.0, 0.0702], ["C", 0.3333, 0.3333, 0.0702], ["C", 0.5, 0.6667, 0.0702], ["C", 0.5, 0.1667, 0.0702], ["C", 0.6667, 0.5, 0.0702], ["C", 0.8333, 0.8333, 0.0702], ["C", 0.6667, 1.0, 0.0702], ["C", 0.8333, 0.3333, 0.0702], ["C", 0.0, 0.6667, 0.0702], ["C", 0.0, 0.1667, 0.0702], ["Si", 0.1667, 0.5, 0.1125], ["Si", 0.3333, 0.8333, 0.1125], ["Si", 0.1667, 1.0, 0.1125], ["Si", 0.3333, 0.3333, 0.1125], ["Si", 0.5, 0.6667, 0.1125], ["Si", 0.5, 0.1667, 0.1125], ["Si", 0.6667, 0.5, 0.1125], ["Si", 0.8333, 0.8333, 0.1125], ["Si", 0.6667, 1.0, 0.1125], ["Si", 0.8333, 0.3333, 0.1125], ["Si", 0.0, 0.6667, 0.1125], ["Si", 0.0, 0.1667, 0.1125], ["C", 0.1667, 0.6667, 0.1266], ["C", 0.3333, 0.0, 0.1266], ["C", 0.1667, 0.1667, 0.1266], ["C", 0.3333, 0.5, 0.1266], ["C", 0.5, 0.8333, 0.1266], ["C", 0.5, 0.3333, 0.1266], ["C", 0.6667, 0.6667, 0.1266], ["C", 0.8333, 0.0, 0.1266], ["C", 0.6667, 0.1667, 0.1266], ["C", 0.8333, 0.5, 0.1266], ["C", 0.0, 0.8333, 0.1266], ["C", 0.0, 0.3333, 0.1266], ["Si", 0.1667, 0.6667, 0.1687], ["Si", 0.3333, 0.0, 0.1687], ["Si", 0.1667, 0.1667, 0.1687], ["Si", 0.3333, 0.5, 0.1687], ["Si", 0.5, 0.8333, 0.1687], ["Si", 0.5, 0.3333, 0.1687], ["Si", 0.6667, 0.6667, 0.1687], ["Si", 0.8333, 0.0, 0.1687], ["Si", 0.6667, 0.1667, 0.1687], ["Si", 0.8333, 0.5, 0.1687], ["Si", 0.0, 0.8333, 0.1687], ["Si", 0.0, 0.3333, 0.1687], ["C", 1.0, 0.5, 0.1827], ["C", 0.1667, 0.8333, 0.1827], ["C", 0.0, 0.0, 0.1827], ["C", 0.1667, 0.3333, 0.1827], ["C", 0.3333, 0.6667, 0.1827], ["C", 0.3333, 0.1667, 0.1827], ["C", 0.5, 0.5, 0.1827], ["C", 0.6667, 0.8333, 0.1827], ["C", 0.5, 1.0, 0.1827], ["C", 0.6667, 0.3333, 0.1827], ["C", 0.8333, 0.6667, 0.1827], ["C", 0.8333, 0.1667, 0.1827], ["Si", 1.0, 0.5, 0.2249], ["Si", 0.1667, 0.8333, 0.2249], ["Si", 0.0, 0.0, 0.2249], ["Si", 0.1667, 0.3333, 0.2249], ["Si", 0.3333, 0.6667, 0.2249], ["Si", 0.3333, 0.1667, 0.2249], ["Si", 0.5, 0.5, 0.2249], ["Si", 0.6667, 0.8333, 0.2249], ["Si", 0.5, 1.0, 0.2249], ["Si", 0.6667, 0.3333, 0.2249], ["Si", 0.8333, 0.6667, 0.2249], ["Si", 0.8333, 0.1667, 0.2249], ["C", 0.1667, 0.6667, 0.239], ["C", 0.3333, 0.0, 0.239], ["C", 0.1667, 0.1667, 0.239], ["C", 0.3333, 0.5, 0.239], ["C", 0.5, 0.8333, 0.239], ["C", 0.5, 0.3333, 0.239], ["C", 0.6667, 0.6667, 0.239], ["C", 0.8333, 0.0, 0.239], ["C", 0.6667, 0.1667, 0.239], ["C", 0.8333, 0.5, 0.239], ["C", 0.0, 0.8333, 0.239], ["C", 0.0, 0.3333, 0.239], ["H", 0.1667, 0.6667, 0.2629], ["H", 0.3333, 0.0, 0.2629], ["H", 0.1667, 0.1667, 0.2629], ["H", 0.3333, 0.5, 0.2629], ["H", 0.5, 0.8333, 0.2629], ["H", 0.5, 0.3333, 0.2629], ["H", 0.6667, 0.6667, 0.2629], ["H", 0.8333, 0.0, 0.2629], ["H", 0.6667, 0.1667, 0.2629], ["H", 0.8333, 0.5, 0.2629], ["H", 0.0, 0.8333, 0.2629], ["H", 0.0, 0.3333, 0.2629], ["O", 0.8388, 0.1934, 0.6497], ["Y", 0.5378, 0.4058, 0.7915], ["O", 0.3834, 0.6597, 0.8085], ["Al", 0.8182, 0.4043, 0.7919], ["O", 0.4667, 0.8951, 0.9106], ["O", 0.1506, 0.7046, 0.913], ["Y", 0.5432, 0.1782, 0.6826], ["Al", 0.1949, 0.4321, 0.9225], ["O", 0.6302, 0.0094, 0.7033], ["Al", 0.9236, 0.3609, 0.6791], ["Y", 0.7105, 0.3297, 0.865], ["O", 0.6652, 0.8264, 0.9644], ["Al", 0.3129, 0.7506, 0.8932], ["Al", 0.8446, 0.1167, 0.7944], ["O", 0.318, 0.6833, 0.9639], ["O", 0.1299, 0.8919, 0.7575], ["O", 0.3256, 0.1729, 0.7793], ["Al", 0.1183, 0.9591, 0.9385], ["Y", 0.173, 0.6684, 0.8152], ["Al", 0.4983, 0.4446, 0.7168], ["O", 0.3279, 0.1679, 0.6518], ["O", 0.0227, 0.1128, 0.8006], ["O", 0.0292, 0.8207, 0.698], ["Al", 0.6737, 0.4796, 0.9391], ["O", 0.6459, 0.6715, 0.8085], ["Al", 0.9595, 0.7281, 0.7741], ["O", 0.0202, 0.3716, 0.9078], ["O", 0.8934, 0.2959, 0.794], ["O", 0.6663, 0.8375, 0.6483], ["Y", 0.9312, 0.6597, 0.8928], ["O", 0.142, 0.2924, 0.7502], ["Y", 0.3313, 0.5545, 0.7553], ["O", 0.3271, 0.5936, 0.9033], ["Al", 0.0122, 0.8378, 0.6614], ["O", 0.8171, 0.6648, 0.9644], ["O", 0.8381, 0.69, 0.6489], ["O", 0.3129, 0.3991, 0.7951], ["O", 0.85, 0.7919, 0.7528], ["O", 0.2698, 0.8057, 0.859], ["O", 0.6769, 0.3608, 0.8185], ["O", 0.5576, 0.7801, 0.8567], ["O", 0.9489, 0.6225, 0.7393], ["O", 0.7726, 0.3326, 0.702], ["O", 0.6792, 0.5265, 0.7029], ["O", 0.7261, 0.9006, 0.9139], ["Y", 0.732, 0.0008, 0.8705], ["Al", 0.322, 0.4896, 0.8283], ["Al", 0.6722, 0.7317, 0.7401], ["O", 0.0055, 0.0481, 0.7174], ["Y", 0.5413, 0.6061, 0.8842], ["O", 0.503, 0.4793, 0.9635], ["Y", 0.3186, 0.2163, 0.8769], ["O", 0.8451, 0.2053, 0.9614], ["Al", 0.7877, 0.4718, 0.7253], ["O", 0.3337, 0.1708, 0.9642], ["O", 0.0033, 0.4999, 0.6475], ["O", 0.8541, 0.2276, 0.8569], ["O", 0.2586, 0.0478, 0.9128], ["O", 0.3652, 0.4909, 0.7076], ["O", 0.3114, 0.6659, 0.648], ["O", 0.6589, 0.3304, 0.6485], ["Al", 0.1618, 0.6838, 0.9505], ["Al", 0.3644, 0.3261, 0.9428], ["O", 0.1907, 0.0444, 0.8441], ["O", 0.9986, 0.9907, 0.6496], ["Al", 0.0086, 0.8952, 0.7297], ["O", 0.5533, 0.7983, 0.7492], ["O", 0.5482, 0.5437, 0.7514], ["O", 0.5271, 0.5308, 0.6504], ["O", 0.4148, 0.43, 0.8513], ["Al", 0.7974, 0.8031, 0.9366], ["O", 0.1646, 0.4681, 0.8437], ["Y", 0.8264, 0.0182, 0.6796], ["O", 0.0595, 0.5257, 0.6987], ["Y", 0.224, 0.26, 0.6862], ["O", 0.7071, 0.404, 0.761], ["O", 0.4651, 0.1295, 0.8633], ["O", 0.6899, 0.6314, 0.9186], ["Y", 0.4834, 0.1128, 0.9259], ["O", 0.957, 0.8137, 0.8098], ["O", 0.2603, 0.3196, 0.9113], ["Al", 0.9725, 0.1823, 0.7344], ["O", 0.3029, 0.9159, 0.8064], ["O", 0.949, 0.5132, 0.8608], ["O", 0.2014, 0.6493, 0.7609], ["O", 0.7019, 0.1789, 0.9079], ["O", 0.009, 0.9976, 0.9635], ["Al", 0.7957, 0.7344, 0.8327], ["O", 0.2723, 0.7644, 0.7004], ["Al", 0.8498, 0.3157, 0.9299], ["Al", 0.5951, 0.908, 0.9378], ["O", 0.8095, 0.4575, 0.9173], ["O", 0.8717, 0.9151, 0.8505], ["O", 0.4949, 0.989, 0.6506], ["O", 0.747, 0.6103, 0.8615], ["O", 0.4169, 0.2623, 0.709], ["O", 0.804, 0.0815, 0.7543], ["O", 0.2026, 0.3636, 0.9613], ["Al", 0.6072, 0.9868, 0.743], ["O", 0.6857, 0.7692, 0.7], ["O", 0.9733, 0.244, 0.6984], ["O", 0.9547, 0.5871, 0.7965], ["O", 0.5293, 0.9975, 0.9638], ["O", 0.1634, 0.8438, 0.9644], ["Al", 0.3215, 0.9787, 0.8434], ["O", 0.964, 0.8502, 0.9176], ["O", 0.1652, 0.3351, 0.6485], ["O", 0.475, 0.0277, 0.7533], ["O", 0.6592, 0.3334, 0.9638], ["O", 0.5082, 0.3385, 0.9162], ["O", 0.0148, 0.5179, 0.9635], ["Al", 0.6813, 0.6399, 0.6724], ["Al", 0.0238, 0.9856, 0.8266], ["Al", 0.1248, 0.6634, 0.727], ["O", 0.1432, 0.7986, 0.6471], ["Al", 0.1918, 0.2248, 0.781], ["O", 0.6935, 0.9733, 0.8123], ["Al", 0.0096, 0.3908, 0.8663], ["Al", 0.5699, 0.785, 0.8167], ["Y", 0.4784, 0.7962, 0.6829], ["Al", 0.3198, 0.0035, 0.7715], ["Al", 0.1585, 0.6509, 0.6686]]}, "structure_after_r2scan": {"lattice_angstrom": [[9.228, 5.328, 0.0], [-9.228, 5.328, 0.0], [0.0, 0.0, 44.772]], "sites_fractional": [["Si", 0.9961, 0.4954, 0.6107], ["Si", 0.1672, 0.8267, 0.61], ["Si", 0.9995, 0.9995, 0.6118], ["Si", 0.1647, 0.3321, 0.6127], ["Si", 0.3292, 0.6626, 0.6112], ["Si", 0.33, 0.1646, 0.6141], ["Si", 0.5017, 0.5006, 0.6136], ["Si", 0.661, 0.8315, 0.6119], ["Si", 0.4974, 0.9976, 0.6132], ["Si", 0.6612, 0.3299, 0.6127], ["Si", 0.8291, 0.6637, 0.6101], ["Si", 0.8317, 0.1704, 0.6127], ["C", 0.1638, 0.6614, 0.5967], ["C", 0.3308, 0.9981, 0.5987], ["C", 0.1645, 0.1648, 0.5986], ["C", 0.3338, 0.4982, 0.5989], ["C", 0.4958, 0.8308, 0.598], ["C", 0.496, 0.3319, 0.5988], ["C", 0.6652, 0.6668, 0.5978], ["C", 0.8317, 0.0002, 0.5995], ["C", 0.6641, 0.1648, 0.5983], ["C", 0.83, 0.4978, 0.5981], ["C", 0.9992, 0.8316, 0.5982], ["C", 0.9985, 0.3316, 0.5976], ["Si", 0.1664, 0.6655, 0.5552], ["Si", 0.3333, 0.0002, 0.5563], ["Si", 0.1665, 0.1664, 0.5563], ["Si", 0.3338, 0.4994, 0.5564], ["Si", 0.4992, 0.833, 0.556], ["Si", 0.4987, 0.3329, 0.5565], ["Si", 0.6658, 0.6662, 0.5557], ["Si", 0.8331, 0.0005, 0.5564], ["Si", 0.6661, 0.1662, 0.5563], ["Si", 0.8323, 0.4991, 0.5558], ["Si", 0.0001, 0.8334, 0.5556], ["Si", 0.9996, 0.3328, 0.5558], ["C", 0.1667, 0.5, 0.5419], ["C", 0.3333, 0.8333, 0.5419], ["C", 0.1667, 1.0, 0.5419], ["C", 0.3333, 0.3333, 0.5419], ["C", 0.5, 0.6667, 0.5419], ["C", 0.5, 0.1667, 0.5419], ["C", 0.6667, 0.5, 0.5419], ["C", 0.8333, 0.8333, 0.5419], ["C", 0.6667, 1.0, 0.5419], ["C", 0.8333, 0.3333, 0.5419], ["C", 0.0, 0.6667, 0.5419], ["C", 0.0, 0.1667, 0.5419], ["Si", 0.1667, 0.5, 0.4996], ["Si", 0.3333, 0.8333, 0.4996], ["Si", 0.1667, 1.0, 0.4996], ["Si", 0.3333, 0.3333, 0.4996], ["Si", 0.5, 0.6667, 0.4996], ["Si", 0.5, 0.1667, 0.4996], ["Si", 0.6667, 0.5, 0.4996], ["Si", 0.8333, 0.8333, 0.4996], ["Si", 0.6667, 1.0, 0.4996], ["Si", 0.8333, 0.3333, 0.4996], ["Si", 0.0, 0.6667, 0.4996], ["Si", 0.0, 0.1667, 0.4996], ["C", 0.1667, 0.6667, 0.4855], ["C", 0.3333, 0.0, 0.4855], ["C", 0.1667, 0.1667, 0.4855], ["C", 0.3333, 0.5, 0.4855], ["C", 0.5, 0.8333, 0.4855], ["C", 0.5, 0.3333, 0.4855], ["C", 0.6667, 0.6667, 0.4855], ["C", 0.8333, 0.0, 0.4855], ["C", 0.6667, 0.1667, 0.4855], ["C", 0.8333, 0.5, 0.4855], ["C", 0.0, 0.8333, 0.4855], ["C", 0.0, 0.3333, 0.4855], ["Si", 0.1667, 0.6667, 0.4434], ["Si", 0.3333, 0.0, 0.4434], ["Si", 0.1667, 0.1667, 0.4434], ["Si", 0.3333, 0.5, 0.4434], ["Si", 0.5, 0.8333, 0.4434], ["Si", 0.5, 0.3333, 0.4434], ["Si", 0.6667, 0.6667, 0.4434], ["Si", 0.8333, 0.0, 0.4434], ["Si", 0.6667, 0.1667, 0.4434], ["Si", 0.8333, 0.5, 0.4434], ["Si", 0.0, 0.8333, 0.4434], ["Si", 0.0, 0.3333, 0.4434], ["C", 1.0, 0.5, 0.4294], ["C", 0.1667, 0.8333, 0.4294], ["C", 0.0, 0.0, 0.4294], ["C", 0.1667, 0.3333, 0.4294], ["C", 0.3333, 0.6667, 0.4294], ["C", 0.3333, 0.1667, 0.4294], ["C", 0.5, 0.5, 0.4294], ["C", 0.6667, 0.8333, 0.4294], ["C", 0.5, 1.0, 0.4294], ["C", 0.6667, 0.3333, 0.4294], ["C", 0.8333, 0.6667, 0.4294], ["C", 0.8333, 0.1667, 0.4294], ["Si", 1.0, 0.5, 0.3871], ["Si", 0.1667, 0.8333, 0.3871], ["Si", 0.0, 0.0, 0.3871], ["Si", 0.1667, 0.3333, 0.3871], ["Si", 0.3333, 0.6667, 0.3871], ["Si", 0.3333, 0.1667, 0.3871], ["Si", 0.5, 0.5, 0.3871], ["Si", 0.6667, 0.8333, 0.3871], ["Si", 0.5, 1.0, 0.3871], ["Si", 0.6667, 0.3333, 0.3871], ["Si", 0.8333, 0.6667, 0.3871], ["Si", 0.8333, 0.1667, 0.3871], ["C", 0.1667, 0.6667, 0.373], ["C", 0.3333, 0.0, 0.373], ["C", 0.1667, 0.1667, 0.373], ["C", 0.3333, 0.5, 0.373], ["C", 0.5, 0.8333, 0.373], ["C", 0.5, 0.3333, 0.373], ["C", 0.6667, 0.6667, 0.373], ["C", 0.8333, 0.0, 0.373], ["C", 0.6667, 0.1667, 0.373], ["C", 0.8333, 0.5, 0.373], ["C", 0.0, 0.8333, 0.373], ["C", 0.0, 0.3333, 0.373], ["H", 0.1667, 0.6667, 0.3491], ["H", 0.3333, 0.0, 0.3491], ["H", 0.1667, 0.1667, 0.3491], ["H", 0.3333, 0.5, 0.3491], ["H", 0.5, 0.8333, 0.3491], ["H", 0.5, 0.3333, 0.3491], ["H", 0.6667, 0.6667, 0.3491], ["H", 0.8333, 0.0, 0.3491], ["H", 0.6667, 0.1667, 0.3491], ["H", 0.8333, 0.5, 0.3491], ["H", 0.0, 0.8333, 0.3491], ["H", 0.0, 0.3333, 0.3491], ["Si", 0.9999, 0.4999, 0.0004], ["Si", 0.1663, 0.8372, 0.0022], ["Si", 0.0018, 0.0013, 0.9994], ["Si", 0.1732, 0.3393, 0.9981], ["Si", 0.3334, 0.6692, 0.0001], ["Si", 0.3365, 0.1682, 0.0011], ["Si", 0.5022, 0.4987, 0.0001], ["Si", 0.6677, 0.8317, 0.0006], ["Si", 0.5088, 0.0002, 0.0003], ["Si", 0.6666, 0.3327, 0.0003], ["Si", 0.8321, 0.6655, 0.0003], ["Si", 0.8375, 0.1743, 0.9977], ["C", 0.1661, 0.6688, 0.0145], ["C", 0.3383, 0.0013, 0.0135], ["C", 0.1685, 0.1695, 0.0131], ["C", 0.3368, 0.5032, 0.0133], ["C", 0.5018, 0.8324, 0.0143], ["C", 0.5014, 0.3335, 0.0149], ["C", 0.6668, 0.666, 0.0144], ["C", 0.835, 0.0035, 0.0124], ["C", 0.6702, 0.1687, 0.014], ["C", 0.8339, 0.4997, 0.014], ["C", 0.999, 0.8342, 0.0145], ["C", 0.0052, 0.3358, 0.013], ["Si", 0.1661, 0.6667, 0.0565], ["Si", 0.3348, 0.0005, 0.0562], ["Si", 0.1666, 0.1676, 0.0558], ["Si", 0.3339, 0.5005, 0.0558], ["Si", 0.5003, 0.8329, 0.0563], ["Si", 0.5003, 0.3334, 0.0565], ["Si", 0.6662, 0.6662, 0.0563], ["Si", 0.8337, 0.0012, 0.0554], ["Si", 0.6675, 0.1671, 0.056], ["Si", 0.8333, 0.4998, 0.0562], ["Si", 0.9992, 0.8331, 0.0564], ["Si", 0.001, 0.3333, 0.0557], ["C", 0.1667, 0.5, 0.0702], ["C", 0.3333, 0.8333, 0.0702], ["C", 0.1667, 1.0, 0.0702], ["C", 0.3333, 0.3333, 0.0702], ["C", 0.5, 0.6667, 0.0702], ["C", 0.5, 0.1667, 0.0702], ["C", 0.6667, 0.5, 0.0702], ["C", 0.8333, 0.8333, 0.0702], ["C", 0.6667, 1.0, 0.0702], ["C", 0.8333, 0.3333, 0.0702], ["C", 0.0, 0.6667, 0.0702], ["C", 0.0, 0.1667, 0.0702], ["Si", 0.1667, 0.5, 0.1125], ["Si", 0.3333, 0.8333, 0.1125], ["Si", 0.1667, 1.0, 0.1125], ["Si", 0.3333, 0.3333, 0.1125], ["Si", 0.5, 0.6667, 0.1125], ["Si", 0.5, 0.1667, 0.1125], ["Si", 0.6667, 0.5, 0.1125], ["Si", 0.8333, 0.8333, 0.1125], ["Si", 0.6667, 1.0, 0.1125], ["Si", 0.8333, 0.3333, 0.1125], ["Si", 0.0, 0.6667, 0.1125], ["Si", 0.0, 0.1667, 0.1125], ["C", 0.1667, 0.6667, 0.1266], ["C", 0.3333, 0.0, 0.1266], ["C", 0.1667, 0.1667, 0.1266], ["C", 0.3333, 0.5, 0.1266], ["C", 0.5, 0.8333, 0.1266], ["C", 0.5, 0.3333, 0.1266], ["C", 0.6667, 0.6667, 0.1266], ["C", 0.8333, 0.0, 0.1266], ["C", 0.6667, 0.1667, 0.1266], ["C", 0.8333, 0.5, 0.1266], ["C", 0.0, 0.8333, 0.1266], ["C", 0.0, 0.3333, 0.1266], ["Si", 0.1667, 0.6667, 0.1687], ["Si", 0.3333, 0.0, 0.1687], ["Si", 0.1667, 0.1667, 0.1687], ["Si", 0.3333, 0.5, 0.1687], ["Si", 0.5, 0.8333, 0.1687], ["Si", 0.5, 0.3333, 0.1687], ["Si", 0.6667, 0.6667, 0.1687], ["Si", 0.8333, 0.0, 0.1687], ["Si", 0.6667, 0.1667, 0.1687], ["Si", 0.8333, 0.5, 0.1687], ["Si", 0.0, 0.8333, 0.1687], ["Si", 0.0, 0.3333, 0.1687], ["C", 1.0, 0.5, 0.1827], ["C", 0.1667, 0.8333, 0.1827], ["C", 0.0, 0.0, 0.1827], ["C", 0.1667, 0.3333, 0.1827], ["C", 0.3333, 0.6667, 0.1827], ["C", 0.3333, 0.1667, 0.1827], ["C", 0.5, 0.5, 0.1827], ["C", 0.6667, 0.8333, 0.1827], ["C", 0.5, 1.0, 0.1827], ["C", 0.6667, 0.3333, 0.1827], ["C", 0.8333, 0.6667, 0.1827], ["C", 0.8333, 0.1667, 0.1827], ["Si", 1.0, 0.5, 0.2249], ["Si", 0.1667, 0.8333, 0.2249], ["Si", 0.0, 0.0, 0.2249], ["Si", 0.1667, 0.3333, 0.2249], ["Si", 0.3333, 0.6667, 0.2249], ["Si", 0.3333, 0.1667, 0.2249], ["Si", 0.5, 0.5, 0.2249], ["Si", 0.6667, 0.8333, 0.2249], ["Si", 0.5, 1.0, 0.2249], ["Si", 0.6667, 0.3333, 0.2249], ["Si", 0.8333, 0.6667, 0.2249], ["Si", 0.8333, 0.1667, 0.2249], ["C", 0.1667, 0.6667, 0.239], ["C", 0.3333, 0.0, 0.239], ["C", 0.1667, 0.1667, 0.239], ["C", 0.3333, 0.5, 0.239], ["C", 0.5, 0.8333, 0.239], ["C", 0.5, 0.3333, 0.239], ["C", 0.6667, 0.6667, 0.239], ["C", 0.8333, 0.0, 0.239], ["C", 0.6667, 0.1667, 0.239], ["C", 0.8333, 0.5, 0.239], ["C", 0.0, 0.8333, 0.239], ["C", 0.0, 0.3333, 0.239], ["H", 0.1667, 0.6667, 0.2629], ["H", 0.3333, 0.0, 0.2629], ["H", 0.1667, 0.1667, 0.2629], ["H", 0.3333, 0.5, 0.2629], ["H", 0.5, 0.8333, 0.2629], ["H", 0.5, 0.3333, 0.2629], ["H", 0.6667, 0.6667, 0.2629], ["H", 0.8333, 0.0, 0.2629], ["H", 0.6667, 0.1667, 0.2629], ["H", 0.8333, 0.5, 0.2629], ["H", 0.0, 0.8333, 0.2629], ["H", 0.0, 0.3333, 0.2629], ["O", 0.8393, 0.1834, 0.6496], ["Y", 0.5306, 0.369, 0.7916], ["O", 0.3759, 0.6264, 0.8094], ["Al", 0.8116, 0.3663, 0.7918], ["O", 0.4765, 0.8889, 0.9104], ["O", 0.1533, 0.6994, 0.9135], ["Y", 0.5416, 0.166, 0.681], ["Al", 0.1905, 0.4192, 0.9229], ["O", 0.617, 0.9649, 0.7029], ["Al", 0.9307, 0.341, 0.6783], ["Y", 0.7049, 0.3188, 0.8658], ["O", 0.6661, 0.8252, 0.9636], ["Al", 0.3179, 0.7417, 0.895], ["Al", 0.8358, 0.0768, 0.793], ["O", 0.3138, 0.6753, 0.964], ["O", 0.1233, 0.8558, 0.757], ["O", 0.3177, 0.1376, 0.7791], ["Al", 0.1134, 0.9452, 0.9388], ["Y", 0.1631, 0.6357, 0.8176], ["Al", 0.4887, 0.4137, 0.717], ["O", 0.3241, 0.1622, 0.6505], ["O", 0.0136, 0.0731, 0.7997], ["O", 0.0158, 0.7852, 0.6972], ["Al", 0.679, 0.4828, 0.9394], ["O", 0.6365, 0.6337, 0.8086], ["Al", 0.9547, 0.6904, 0.7737], ["O", 0.0156, 0.3596, 0.9086], ["O", 0.8834, 0.2549, 0.7931], ["O", 0.6536, 0.8306, 0.6484], ["Y", 0.9387, 0.6517, 0.8912], ["O", 0.1365, 0.2602, 0.75], ["Y", 0.3264, 0.5236, 0.7565], ["O", 0.3221, 0.5803, 0.9038], ["Al", 0.0079, 0.8244, 0.6614], ["O", 0.814, 0.6583, 0.964], ["O", 0.8354, 0.6776, 0.6483], ["O", 0.3046, 0.3642, 0.7949], ["O", 0.8444, 0.7559, 0.7529], ["O", 0.2727, 0.7855, 0.8598], ["O", 0.6728, 0.3286, 0.8184], ["O", 0.5569, 0.7453, 0.8577], ["O", 0.945, 0.5877, 0.7386], ["O", 0.7755, 0.3048, 0.701], ["O", 0.6687, 0.4826, 0.7029], ["O", 0.7505, 0.9201, 0.9147], ["Y", 0.732, 0.9726, 0.8688], ["Al", 0.3135, 0.4542, 0.828], ["Al", 0.668, 0.6968, 0.74], ["O", 0.9978, 0.0141, 0.7169], ["Y", 0.5191, 0.563, 0.8858], ["O", 0.5028, 0.4762, 0.9633], ["Y", 0.3037, 0.1875, 0.8766], ["O", 0.8423, 0.1968, 0.9617], ["Al", 0.7837, 0.4361, 0.7255], ["O", 0.3377, 0.1688, 0.9642], ["O", 0.0011, 0.4941, 0.6476], ["O", 0.8449, 0.2049, 0.8586], ["O", 0.2551, 0.0365, 0.9137], ["O", 0.3697, 0.479, 0.7072], ["O", 0.3104, 0.6587, 0.6479], ["O", 0.6575, 0.3313, 0.6484], ["Al", 0.1587, 0.6753, 0.9509], ["Al", 0.3661, 0.322, 0.9428], ["O", 0.1794, 0.0097, 0.8445], ["O", 0.9981, 0.9805, 0.6499], ["Al", 0.0014, 0.8615, 0.7294], ["O", 0.5457, 0.7607, 0.7476], ["O", 0.5431, 0.5092, 0.7516], ["O", 0.5263, 0.5228, 0.6502], ["O", 0.4088, 0.3959, 0.8503], ["Al", 0.7994, 0.8013, 0.936], ["O", 0.1562, 0.4293, 0.8441], ["Y", 0.8117, 0.9951, 0.679], ["O", 0.0665, 0.5015, 0.6979], ["Y", 0.2123, 0.2337, 0.6843], ["O", 0.702, 0.368, 0.7608], ["O", 0.4567, 0.112, 0.8629], ["O", 0.6857, 0.6308, 0.918], ["Y", 0.4827, 0.1096, 0.9272], ["O", 0.948, 0.7711, 0.81], ["O", 0.2663, 0.3164, 0.9103], ["Al", 0.9682, 0.1491, 0.7338], ["O", 0.2925, 0.8835, 0.8069], ["O", 0.9587, 0.5008, 0.8597], ["O", 0.1975, 0.6178, 0.7614], ["O", 0.6972, 0.1803, 0.9103], ["O", 0.006, 0.9884, 0.9631], ["Al", 0.7844, 0.6919, 0.8329], ["O", 0.2706, 0.7427, 0.7013], ["Al", 0.8485, 0.3148, 0.9317], ["Al", 0.615, 0.9248, 0.9373], ["O", 0.8148, 0.4596, 0.9175], ["O", 0.8645, 0.874, 0.8503], ["O", 0.4947, 0.9959, 0.6492], ["O", 0.7371, 0.5659, 0.8616], ["O", 0.4003, 0.2328, 0.7086], ["O", 0.7968, 0.044, 0.7531], ["O", 0.2019, 0.3546, 0.961], ["Al", 0.5978, 0.9497, 0.7423], ["O", 0.6853, 0.7304, 0.6995], ["O", 0.974, 0.2174, 0.6981], ["O", 0.9505, 0.5486, 0.7956], ["O", 0.5315, 0.9965, 0.9638], ["O", 0.1604, 0.8357, 0.9645], ["Al", 0.3181, 0.9548, 0.8433], ["O", 0.9634, 0.8365, 0.9171], ["O", 0.1607, 0.3286, 0.6486], ["O", 0.4693, 0.9915, 0.7545], ["O", 0.6634, 0.3341, 0.9637], ["O", 0.5108, 0.3368, 0.9159], ["O", 0.0104, 0.5094, 0.9635], ["Al", 0.6819, 0.5992, 0.673], ["Al", 0.0144, 0.9449, 0.8258], ["Al", 0.1242, 0.633, 0.7273], ["O", 0.1445, 0.7945, 0.647], ["Al", 0.1847, 0.1902, 0.7806], ["O", 0.6879, 0.9355, 0.8121], ["Al", 0.0032, 0.3671, 0.8671], ["Al", 0.5629, 0.7479, 0.8178], ["Y", 0.4689, 0.7368, 0.6857], ["Al", 0.3123, 0.9678, 0.7716], ["Al", 0.1574, 0.6421, 0.6689]]}, "definitions": "The barrier for holes is the channel's valence edge less the insulator's, and that for electrons is the insulator's conduction edge less the channel's. By our own rule, the glass's valence edge passes over one filled level for every 20 anions, which in oxides usually puts it 0.2 to 0.7 eV under the highest, and with nitrogen can put it further. Its conduction edge passes over up to as many empty levels that are spread over fewer than ten atoms.", "run_times": ["r²SCAN and HSE06 on the channel's crystal (8 atoms): 8 s on 16 vCPUs (Intel Xeon).", "melt, quench and vibrations of the glass with PET-MAD, 6 runs (115 atoms): 1,015 to 2,264 s each on 4 vCPUs (AMD EPYC, Intel Xeon).", "r²SCAN relaxation of the glass in the DFT code, 6 runs (115 atoms): 102 to 998 s each on 16 vCPUs (AMD EPYC, Intel Xeon).", "levels of the glass in the DFT code, once with HSE06 and twice with dielectric-dependent PBE0, 6 runs (115 atoms): 194 to 282 s each on 16 vCPUs (AMD EPYC, Intel Xeon).", "melt and quench of the insulator on the channel with PET-MAD, 10 runs (290 atoms): 808 to 1,648 s each on 16 vCPUs (AMD EPYC, Intel Xeon).", "r²SCAN relaxation of the stack in the DFT code, 10 runs (386 atoms): 159 to 420 s each on 16 vCPUs (AMD EPYC, Intel Xeon)."]}